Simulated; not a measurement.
{"formula": "Y2Pt2Al", "space_group": "C2/c", "property": "orbital make-up of the electronic states", "method": {"name": "r²SCAN, with Löwdin's projections of the states", "program": "our DFT code", "known_error": "In our tests on 61 crystals, our DFT code and VASP agreed within 0.05 eV on a centre and 1 point on a share nine times in ten, but another choice of orbitals often changes a share by 10 to 60% of itself, and typically moves a centre by 0.1 eV, or by 0.3 for an early metal's d and 0.7 for a metal's p."}, "notes": ["Our DFT code projects the states on free atoms' orbitals, made orthogonal by Löwdin's method, and our own script averages over energy, so counts and shares are approximate.", "A shell's centre is the mean energy of the middle 80% of its filled states, over all its element's atoms, and its marks are the means around their 10% and 90% points. Its count includes its share of the bonds, so a formally empty shell has one too.", "Energies are from the Fermi level, and states are counted down to −12 eV, or −17 for Y 4d and Al 3p. A shell may have gaps between its marks, so its centre is a mean and needn't be a level. Weight in a distant band can pull a mark far out, and the centre too.", "Densities of states are of both spins, and are converged to about 5%, except beside narrow peaks and in dips. Those at the Fermi level are averaged over about 0.1 eV, so beside a steep edge they take in its tail.", "The rest of the states lies in shells that aren't named, such as most elements' outer s, or in no orbital, as between the atoms. Most metals' empty p shells aren't projected on, so their neighbours' counts and shares take in part of that weight.", "The d shell of Y is wide enough to take in part of the neighbours' states, so its weight in the filled states and at the Fermi level can be too high.", "These states are calculated without spin–orbit coupling, which would split Pt 5d."], "structure": {"cell": {"a": 9.785, "b": 5.553, "c": 7.873, "beta": 103.82}, "sites": [["Y", "8f", 0.1505, 0.1425, 0.1507], ["Pt", "8f", 0.1298, 0.3661, 0.5021], ["Al", "4e", 0, 0.6427, 0.25]], "relaxed_in": "r²SCAN", "starting_structure": "a calculated one from the Alexandria database"}, "values": {"filled_shells": {"Y 4d": {"electrons_per_atom": 2.0, "centre_eV": -2.66, "lower_mark_eV": -5.6, "upper_mark_eV": -0.2}, "Pt 5d": {"electrons_per_atom": 9.0, "centre_eV": -3.92, "lower_mark_eV": -5.3, "upper_mark_eV": -2.4}, "Al 3p": {"electrons_per_atom": 2.4, "centre_eV": -2.95, "lower_mark_eV": -5.9, "upper_mark_eV": -0.4}}, "states_at_the_fermi_level_per_eV_per_atom": 0.66, "mean_states_per_eV_per_atom_in_ranges_from_the_fermi_level": {"−1.5 to 0 eV": 0.48, "−0.3 to 0 eV": 0.61, "0 to 0.3 eV": 0.6, "0 to 1.5 eV": 0.75}, "shares_at_the_fermi_level_percent": {"Y 4d": 53, "Al 3p": 19, "Pt 5d": 11, "the rest": 17}, "states_at_the_fermi_level_per_eV_per_atom_of_its_element": {"Y 4d": 0.89, "Pt 5d": 0.18, "Al 3p": 0.62}}, "ground_state": {"method": "r²SCAN", "program": "our DFT code", "energy_above_hull_meV_per_atom": 55, "magnetic_order": "none"}, "notes_on_the_results": {"notes": ["Within 1.5 eV of the Fermi level the density of states, per eV and atom and averaged over about 0.1 eV, is highest (0.98) at +0.55 eV. Within 1.5 eV of the Fermi level it is lowest (0.37) at −0.65 eV."]}, "run_times": {"this_property": ["Our DFT code, r²SCAN single point with density of states (10 atoms, 320 k-points, 1,764-point k-mesh for the density of states): 39 s on 16 vCPUs (AMD EPYC)."]}}